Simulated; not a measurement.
{"formula": "Cs2KMnAs2", "space_group": "Ibam", "property": "magnetic ground state among collinear orders", "method": {"name": "r²SCAN+rVV10", "program": "dft", "known_error": "On metals of V to Ni other than oxides and halides in our tests, it told rightly whether a magnet has a net moment or is an antiferromagnet in 82 of 96, made strong magnets' net moments 14% too large on average, and gave moments to 13 of 22 that have no magnetic order. Its competing phases and elements may have used any of our builds. Put on one zero, their energies agreed within 0.13 meV per atom in nine of ten, but about one magnetic run in fifty ended in another state."}, "notes": ["The moments are spins alone, and a site's is that within a sphere whose radius is about 0.4 of its atom's shortest bond.", "The polarisation is averaged over about 0.1 eV.", "r²SCAN+rVV10 can give a metal moments that are too large, or that the real one lacks, and can choose the wrong order."], "caution": "Some of these results are doubtful; see the notes after them.", "structure": {"cell": {"a": 7.728, "b": 15.503, "c": 6.833}, "sites": [["Cs", "8j", 0.2449, 0.3221, 0], ["K", "4a", 0, 0, 0.25], ["Mn", "4b", 0.5, 0, 0.25], ["As", "8j", 0.1798, 0.5824, 0]], "relaxed_in": "r²SCAN+rVV10", "starting_structure": "a calculated one from the Alexandria database"}, "values": {"magnetic_order": "ferromagnetic", "kind_of_order_is_decided_in_this_method": false, "net_moment_μB_per_formula_unit": 4.0, "magnetisation_T": 0.23, "site_moments_μB": {"Mn": 3.93, "As": -0.13}, "spin_polarisation_at_fermi_level_percent": 100, "whole_band_gap_of_the_insulating_spin_eV": 1.49, "list_of_orders": [{"order": "parallel spins", "energy_meV_per_magnetic_atom": 0}, {"order": "spins opposed in none of the Mn–Mn pairs at 3.42 Å, none at 7.73 Å and half at 8.66 Å", "energy_meV_per_magnetic_atom": 0.7}, {"order": "spins opposed in none of the Mn–Mn pairs at 3.42 Å, none at 7.73 Å and all at 8.66 Å", "energy_meV_per_magnetic_atom": 2.2}, {"order": "spins opposed in none of the Mn–Mn pairs at 3.42 Å, all at 7.73 Å and half at 8.66 Å", "energy_meV_per_magnetic_atom": 30}, {"order": "spins opposed in all of the Mn–Mn pairs at 3.42 Å, none at 7.73 Å and all at 8.66 Å", "energy_meV_per_magnetic_atom": 138}]}, "ground_state": {"method": "r²SCAN+rVV10", "program": "dft", "energy_above_hull_meV_per_atom": 52}, "notes_on_the_results": {"notes": ["By their coarse meshes of k-points, the list's energies can be several meV off.", "The magnetic order is undecided, since the lowest states are too close to rank with confidence. One of them has opposed spins and no net moment, and the values are for another.", "This is the lowest state found from nine collinear starts. The list's distances and energies, per Mn, are from rougher runs with fewer k-points, on the structure relaxed from parallel spins. With the full k-points, and relaxed only where that promised a gain, the best other state of short period (spins opposed in none of the pairs at 3.42 Å, none at 7.73 Å and all at 8.66 Å) lies 3.0 meV per Mn higher. An order that turns over less often, as with two layers up and two down, or unevenly, as with one spin in four, lies closer to parallel spins, at +1.4 meV per Mn with the full k-points, but isn't counted as the best other state. The list leaves out further states, from +106 up.", "It is a half-metal, with its gap in the minority spin."]}}